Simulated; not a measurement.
{"material": "amorphous P₂O₅ on 4H-SiC", "family": "amorphous insulators on GaN and silicon carbide", "design": {"channel": "4H-SiC", "host": "P", "guest": null, "share": 0.3, "nitrogen": 0}, "what": "one cell of amorphous P₂O₅", "formula": "O80P32", "method": "Quenched from the melt with the learned potential PET-MAD, which also gave the vibrations, and relaxed with its cell in r²SCAN (our DFT code). The gap with vibrations is from one snapshot, so its difference from the gap at rest is noisy. A gap is at Γ. It passes over one filled level for every 20 anions, and up to as many empty ones that are spread over fewer than ten atoms. The optical permittivity is from r²SCAN in VASP.", "check_against_measurements": {"summary": "Barriers for holes were compared with 18 photoemission values from three groups, mostly of simple oxides on GaN. A change of insulator within one group's values was 0.63 eV off, against 1.03 eV for predicting no change, but among the metal oxides alone it was hardly better than predicting no change. Barriers for electrons failed the same check (1.6 eV off, no better than no change), and oxynitrides, the interface's own dipole and the other properties are unchecked.", "properties": {"barrier for holes": {"bar": "missed, with an error in a change of 0.63 eV, where 0.5 was allowed and predicting no change gives 1.03", "least_change_taken_as_resolved": "0.65 eV"}}, "failed": {"barrier for electrons": "an error in a change of 1.63 eV, against a bar of 0.50 and 1.60 for predicting no change"}}, "known_limit": "Against 12 measured cases on GaN and SiC, ten of this method's conduction edges were within about 0.8 eV, as often high as low. MgO's was about 3 eV too low, and that of an oxide of Al and Ti 1.5 eV too high. So a change in the barrier for electrons between insulators was no better than predicting none.", "caveats": ["By our own rule, a cell is partly crystallised if its cations' strongest Bragg peak is over half a perfect crystal's. Glassy ones have 0.15 to 0.4 of it, and some lie between.", "The hybrid's gaps of these glasses can miss those of real films by about 2 eV either way. Silica's is 9.9 eV against a measured 8.9 (Afanas'ev and Stesmans, 2000), and MgO's barriers on GaN are 2.3 eV for holes and 0.1 for electrons, against a measured 1.2 and 2.8 (Supardan and colleagues, 2019)."], "quench_ps": 14.1, "partly_crystallised": false, "density_g_cm3": 2.009, "optical_permittivity_zz": 2.049, "gap_ev": {"r2scan": 4.621, "hse06": 5.788, "dielectric_dependent_pbe0": 9.154, "dielectric_dependent_pbe0_with_vibrations": 8.671}, "cations": {"P": {"anions_around": 4.0, "median_bond_angstrom": 1.58}}, "largest_force_left_ev_angstrom": 0.153, "structure_from_learned_potential": {"lattice_angstrom": [[13.327, 0.0, 0.0], [0.0, 13.327, 0.0], [0.0, 0.0, 13.327]], "sites_fractional": [["O", 0.7666, 0.1273, 0.6016], ["P", 0.5765, 0.9839, 0.9986], ["P", 0.7647, 0.5398, 0.6507], ["P", 0.5271, 0.6503, 0.3436], ["P", 0.4476, 0.0508, 0.3419], ["O", 0.9678, 0.8761, 0.8889], ["O", 0.6845, 0.2395, 0.3795], ["O", 0.6622, 0.4965, 0.935], ["P", 0.6156, 0.6868, 0.7036], ["O", 0.74, 0.8753, 0.6172], ["O", 0.3994, 0.4552, 0.8525], ["O", 0.4194, 0.6487, 0.2894], ["P", 0.9744, 0.4871, 0.6348], ["O", 0.834, 0.9532, 0.4809], ["O", 0.4051, 0.2179, 0.6317], ["O", 0.5624, 0.0802, 0.0651], ["O", 0.5412, 0.1103, 0.3882], ["O", 0.8996, 0.7984, 0.5615], ["O", 0.2515, 0.983, 0.8623], ["P", 0.0045, 0.7861, 0.5004], ["P", 0.1012, 0.6444, 0.5378], ["P", 0.7943, 0.0293, 0.018], ["P", 0.9662, 0.9558, 0.1232], ["P", 0.9884, 0.1224, 0.7277], ["O", 0.463, 0.0645, 0.2225], ["O", 0.0207, 0.8665, 0.4299], ["O", 0.6551, 0.6283, 0.071], ["O", 0.4106, 0.934, 0.7533], ["O", 0.6022, 0.6151, 0.802], ["P", 0.5372, 0.1387, 0.1649], ["O", 0.8718, 0.2792, 0.5445], ["P", 0.8325, 0.0311, 0.3879], ["O", 0.0086, 0.0537, 0.1024], ["O", 0.715, 0.049, 0.379], ["O", 0.5708, 0.3046, 0.5929], ["O", 0.9992, 0.8597, 0.1605], ["O", 0.9904, 0.4145, 0.713], ["O", 0.1967, 0.6152, 0.4975], ["O", 0.7033, 0.1377, 0.8311], ["O", 0.5022, 0.2396, 0.1486], ["P", 0.6432, 0.5067, 0.8221], ["O", 0.8484, 0.0254, 0.9118], ["P", 0.9443, 0.3398, 0.4722], ["P", 0.8507, 0.3389, 0.2719], ["O", 0.7232, 0.6526, 0.6645], ["O", 0.5408, 0.1251, 0.7286], ["O", 0.3534, 0.8292, 0.5935], ["O", 0.2946, 0.7063, 0.1511], ["P", 0.8163, 0.4911, 0.1905], ["P", 0.5288, 0.8571, 0.282], ["O", 0.8791, 0.5622, 0.6539], ["O", 0.7212, 0.4797, 0.5724], ["O", 0.3509, 0.0774, 0.3805], ["O", 0.575, 0.4237, 0.7858], ["O", 0.8606, 0.2342, 0.2474], ["P", 0.3139, 0.9998, 0.7756], ["O", 0.638, 0.1264, 0.2288], ["O", 0.2825, 0.9991, 0.6617], ["O", 0.6935, 0.9645, 0.9939], ["O", 0.7802, 0.4822, 0.0745], ["O", 0.546, 0.7672, 0.3587], ["O", 0.8814, 0.9981, 0.2971], ["O", 0.9248, 0.1969, 0.7767], ["O", 0.9615, 0.1227, 0.6048], ["O", 0.9498, 0.4483, 0.5256], ["O", 0.6154, 0.892, 0.2264], ["O", 0.4049, 0.3436, 0.4853], ["P", 0.8612, 0.1597, 0.5587], ["P", 0.438, 0.1825, 0.7338], ["P", 0.3952, 0.7103, 0.1884], ["O", 0.8167, 0.5942, 0.224], ["O", 0.926, 0.0052, 0.7447], ["O", 0.4257, 0.4038, 0.6673], ["O", 0.9134, 0.421, 0.2027], ["O", 0.4795, 0.6659, 0.113], ["O", 0.516, 0.8964, 0.0179], ["P", 0.4644, 0.3215, 0.573], ["P", 0.6186, 0.077, 0.8029], ["P", 0.3842, 0.9294, 0.6255], ["O", 0.5998, 0.6259, 0.2493], ["O", 0.3626, 0.1186, 0.7895], ["O", 0.7417, 0.7847, 0.4494], ["O", 0.4599, 0.277, 0.803], ["O", 0.4602, 0.9928, 0.576], ["O", 0.5455, 0.4824, 0.1295], ["O", 0.5408, 0.5887, 0.4306], ["O", 0.0846, 0.7562, 0.5857], ["O", 0.7998, 0.6302, 0.9473], ["O", 0.7996, 0.88, 0.7996], ["O", 0.0573, 0.5698, 0.6206], ["P", 0.7122, 0.8841, 0.7279], ["P", 0.801, 0.8471, 0.515], ["P", 0.5647, 0.5883, 0.1416], ["O", 0.0389, 0.2954, 0.4449], ["O", 0.6451, 0.9763, 0.7376], ["O", 0.8509, 0.9483, 0.0831], ["O", 0.877, 0.125, 0.4425], ["O", 0.531, 0.6874, 0.6373], ["O", 0.6441, 0.7917, 0.7551], ["O", 0.4371, 0.819, 0.2147], ["P", 0.4513, 0.3956, 0.7787], ["P", 0.648, 0.1429, 0.3469], ["O", 0.872, 0.3737, 0.3834], ["O", 0.4778, 0.9354, 0.3545], ["P", 0.9026, 0.9477, 0.8406], ["O", 0.0071, 0.6701, 0.463], ["P", 0.7343, 0.5683, 0.0075], ["O", 0.0948, 0.1005, 0.738], ["O", 0.7435, 0.4971, 0.7646], ["O", 0.7513, 0.4058, 0.2469], ["O", 0.7763, 0.1287, 0.0567], ["O", 0.5519, 0.0312, 0.8891]]}, "structure_after_r2scan": {"lattice_angstrom": [[12.308, -0.358, -0.074], [-0.358, 12.386, 0.438], [-0.074, 0.438, 12.337]], "sites_fractional": [["O", 0.8143, 0.0999, 0.5795], ["P", 0.6153, 0.9528, 0.9895], ["P", 0.7395, 0.5129, 0.6654], ["P", 0.4706, 0.6291, 0.4051], ["P", 0.4511, 0.0571, 0.31], ["O", 0.9707, 0.8097, 0.8256], ["O", 0.6906, 0.2508, 0.378], ["O", 0.5929, 0.5027, 0.9509], ["P", 0.6155, 0.7089, 0.6919], ["O", 0.7541, 0.8834, 0.5781], ["O", 0.2706, 0.392, 0.8678], ["O", 0.3488, 0.6296, 0.3601], ["P", 0.9763, 0.5114, 0.6924], ["O", 0.8151, 0.9479, 0.4003], ["O", 0.3844, 0.2055, 0.6119], ["O", 0.6188, 0.0417, 0.0753], ["O", 0.5775, 0.0743, 0.3437], ["O", 0.9416, 0.8528, 0.5328], ["O", 0.2219, 0.9192, 0.8288], ["P", 0.0687, 0.8417, 0.5], ["P", 0.1173, 0.683, 0.5986], ["P", 0.8522, 0.9889, 0.023], ["P", 0.9831, 0.9007, 0.2007], ["P", 0.057, 0.1371, 0.7189], ["O", 0.4582, 0.0836, 0.1798], ["O", 0.1115, 0.9347, 0.4346], ["O", 0.5658, 0.612, 0.1096], ["O", 0.3861, 0.8728, 0.7108], ["O", 0.559, 0.6326, 0.7886], ["P", 0.5496, 0.1403, 0.1036], ["O", 0.9079, 0.2816, 0.5198], ["P", 0.8698, 0.0488, 0.3349], ["O", 0.0841, 0.9262, 0.1432], ["O", 0.7679, 0.0969, 0.2806], ["O", 0.5234, 0.3623, 0.6197], ["O", 0.9547, 0.8216, 0.2915], ["O", 0.0413, 0.4577, 0.7745], ["O", 0.2083, 0.6165, 0.619], ["O", 0.7378, 0.1475, 0.8093], ["O", 0.5149, 0.2075, 0.0109], ["P", 0.5677, 0.5105, 0.8277], ["O", 0.934, 0.9807, 0.9259], ["P", 0.9966, 0.379, 0.4978], ["P", 0.8898, 0.4056, 0.283], ["O", 0.7049, 0.6354, 0.6522], ["O", 0.5473, 0.1525, 0.7256], ["O", 0.3228, 0.8192, 0.5142], ["O", 0.21, 0.6825, 0.2095], ["P", 0.8018, 0.5513, 0.1977], ["P", 0.4979, 0.833, 0.2822], ["O", 0.8518, 0.5239, 0.727], ["O", 0.7338, 0.4542, 0.5693], ["O", 0.3719, 0.117, 0.3605], ["O", 0.4625, 0.4493, 0.81], ["O", 0.899, 0.2957, 0.2546], ["P", 0.2968, 0.9517, 0.7422], ["O", 0.6296, 0.2009, 0.1854], ["O", 0.2694, 0.9822, 0.6195], ["O", 0.7399, 0.9359, 0.9727], ["O", 0.7366, 0.511, 0.0913], ["O", 0.5103, 0.7536, 0.3876], ["O", 0.9487, 0.0237, 0.2514], ["O", 0.9706, 0.1985, 0.7599], ["O", 0.0266, 0.1273, 0.5842], ["O", 0.9591, 0.4631, 0.5776], ["O", 0.6001, 0.8659, 0.2301], ["O", 0.3709, 0.3653, 0.4644], ["P", 0.9142, 0.1541, 0.5372], ["P", 0.4206, 0.1666, 0.7246], ["P", 0.322, 0.6684, 0.2367], ["O", 0.7844, 0.663, 0.2135], ["O", 0.0297, 0.0026, 0.7494], ["O", 0.3287, 0.3872, 0.6657], ["O", 0.9207, 0.5042, 0.1917], ["O", 0.3771, 0.5769, 0.1729], ["O", 0.5445, 0.8567, 0.008], ["P", 0.4146, 0.3435, 0.5724], ["P", 0.6387, 0.087, 0.7839], ["P", 0.3713, 0.9079, 0.5745], ["O", 0.5312, 0.5772, 0.3068], ["O", 0.3715, 0.061, 0.7765], ["O", 0.7805, 0.7413, 0.4461], ["O", 0.4026, 0.2542, 0.807], ["O", 0.4654, 0.9806, 0.5408], ["O", 0.5064, 0.4191, 0.1807], ["O", 0.4909, 0.5781, 0.5108], ["O", 0.1141, 0.8091, 0.6216], ["O", 0.7049, 0.6812, 0.9628], ["O", 0.8345, 0.945, 0.7576], ["O", 0.0061, 0.6351, 0.655], ["P", 0.7362, 0.9075, 0.6954], ["P", 0.8263, 0.8433, 0.4793], ["P", 0.4938, 0.5321, 0.1945], ["O", 0.1095, 0.3548, 0.4984], ["O", 0.6493, 0.9912, 0.6999], ["O", 0.8798, 0.8979, 0.1113], ["O", 0.9301, 0.1242, 0.4119], ["O", 0.544, 0.7596, 0.6142], ["O", 0.6898, 0.7972, 0.7544], ["O", 0.4074, 0.7699, 0.2131], ["P", 0.3486, 0.3695, 0.7885], ["P", 0.6663, 0.1662, 0.3059], ["O", 0.9516, 0.4399, 0.3885], ["O", 0.4319, 0.9294, 0.3196], ["P", 0.9548, 0.9245, 0.8188], ["O", 0.0774, 0.7169, 0.4739], ["P", 0.6569, 0.5898, 0.0275], ["O", 0.1749, 0.1544, 0.728], ["O", 0.6644, 0.4675, 0.7687], ["O", 0.7709, 0.4557, 0.2895], ["O", 0.8445, 0.0979, 0.055], ["O", 0.5779, 0.0189, 0.8797]]}, "run_times": ["r²SCAN and HSE06 on the channel's crystal in our DFT code (8 atoms): 8 s on 16 vCPUs (Intel Xeon).", "melt, quench and vibrations of the glass with PET-MAD, 6 runs (112 atoms): 2,227 to 4,585 s each on 4 vCPUs (AMD EPYC).", "r²SCAN relaxation of the glass in our DFT code, 6 runs (112 atoms): 419 to 1,302 s each on 16 vCPUs (AMD EPYC, Intel Xeon).", "levels of the glass in our DFT code, once with HSE06 and twice with dielectric-dependent PBE0, 6 runs (112 atoms): 231 to 445 s each on 16 vCPUs (AMD EPYC, Intel Xeon).", "melt and quench of the insulator on the channel with PET-MAD, 10 runs (285 atoms): 599 to 1,990 s each on 16 vCPUs (AMD EPYC, Intel Xeon).", "r²SCAN relaxation of the stack in our DFT code, 10 runs (381 atoms): 326 to 867 s each on 16 vCPUs (AMD EPYC, Intel Xeon)."]}